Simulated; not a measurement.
{"formula": "Al9Si2O16(BO3)", "space_group": "Cm", "property": "electric field gradients and quadrupole couplings", "method": {"name": "r²SCAN", "program": "dft", "known_error": "In our tests on 74 crystals, 83 quadrupole couplings of various elements lay typically 10% from the measured ones, and within 25% four times in five, though small ones can be far off."}, "notes": ["The gradients are for atoms at rest. Vzz is the tensor's principal value of largest size. A coupling is the size of eQVzz/h, for the isotope's tabulated quadrupole moment Q (Stone, IAEA, INDC(NDS)-0833, 2021). A site's number counts its element's sites in the structure's order.", "The remaining notes are on the crystal's structure and ground state.", "The gap in r²SCAN is typically 20 to 30% too narrow, by our tests."], "caution": "Some of these results are doubtful; see the notes after them.", "structure": {"cell": {"a": 14.981, "b": 5.745, "c": 7.605, "beta": 92.49}, "sites": [["Al", "2a", 0, 0, 0], ["Al", "2a", 0.0448, 0, 0.6464], ["Al", "2a", 0.1971, 0, 0.9845], ["Al", "2a", 0.309, 0, 0.4632], ["Al", "2a", 0.5414, 0, 0.643], ["Al", "4b", 0.1243, 0.2432, 0.3139], ["Al", "4b", 0.3637, 0.2472, 0.7969], ["Si", "2a", 0.4507, 0, 0.1424], ["Si", "2a", 0.6962, 0, 0.9706], ["B", "2a", 0.7701, 0, 0.5111], ["O", "2a", 0.0599, 0, 0.2047], ["O", "2a", 0.0966, 0, 0.8592], ["O", "2a", 0.197, 0, 0.3887], ["O", "2a", 0.2909, 0, 0.8582], ["O", "2a", 0.3799, 0, 0.2914], ["O", "2a", 0.4264, 0, 0.6912], ["O", "2a", 0.5539, 0, 0.2223], ["O", "2a", 0.6158, 0, 0.8258], ["O", "2a", 0.696, 0, 0.4016], ["O", "2a", 0.7934, 0, 0.8804], ["O", "2a", 0.9412, 0, 0.7556], ["O", "4b", 0.0603, 0.2471, 0.5225], ["O", "4b", 0.1942, 0.269, 0.0966], ["O", "4b", 0.308, 0.2905, 0.5681], ["O", "4b", 0.4374, 0.23, 0.0128]], "relaxed_in": "r²SCAN", "starting_structure": "a calculated one from the Materials Project"}, "values": {"sites": {"Al1": {"Vzz_1e21_V_per_m2": -1.39, "asymmetry": 0.06, "Vzz_axis": "towards a neighbouring O", "isotope": "27Al", "quadrupole_coupling_size_MHz": 4.93, "highest_NQR_line_MHz": 1.48}, "Al2": {"Vzz_1e21_V_per_m2": 2.79, "asymmetry": 0.03, "Vzz_axis": "at 87° to its shortest bond (to O)", "isotope": "27Al", "quadrupole_coupling_size_MHz": 9.89, "highest_NQR_line_MHz": 2.97}, "Al3": {"Vzz_1e21_V_per_m2": 1.94, "asymmetry": 0.22, "Vzz_axis": "at 62° to its shortest bond (to O)", "isotope": "27Al", "quadrupole_coupling_size_MHz": 6.89, "highest_NQR_line_MHz": 2.05}, "Al4": {"Vzz_1e21_V_per_m2": -2.6, "asymmetry": 0.75, "Vzz_axis": "at 32° to its shortest bond (to O)", "isotope": "27Al", "quadrupole_coupling_size_MHz": 9.22, "highest_NQR_line_MHz": 2.54}, "Al5": {"Vzz_1e21_V_per_m2": 0.99, "asymmetry": 0.24, "Vzz_axis": "at 56° to its shortest bond (to O)", "isotope": "27Al", "quadrupole_coupling_size_MHz": 3.52, "highest_NQR_line_MHz": 1.04}, "Al6": {"Vzz_1e21_V_per_m2": 1.34, "asymmetry": 0.63, "Vzz_axis": "towards a neighbouring O", "isotope": "27Al", "quadrupole_coupling_size_MHz": 4.75, "highest_NQR_line_MHz": 1.34}, "Al7": {"Vzz_1e21_V_per_m2": -1.18, "asymmetry": 0.5, "Vzz_axis": "at 20° to its shortest bond (to O)", "isotope": "27Al", "quadrupole_coupling_size_MHz": 4.18, "highest_NQR_line_MHz": 1.2}, "Si1": {"Vzz_1e21_V_per_m2": -2.27, "asymmetry": 0.42}, "Si2": {"Vzz_1e21_V_per_m2": -1.59, "asymmetry": 0.24}, "B": {"Vzz_1e21_V_per_m2": 2.58, "asymmetry": 0.13, "isotope": "11B", "quadrupole_coupling_size_MHz": 2.53, "highest_NQR_line_MHz": 1.27}, "O1": {"Vzz_1e21_V_per_m2": -4.2, "asymmetry": 0.08, "isotope": "17O", "quadrupole_coupling_size_MHz": 2.6, "highest_NQR_line_MHz": 0.778}, "O2": {"Vzz_1e21_V_per_m2": -4.35, "asymmetry": 0.23, "isotope": "17O", "quadrupole_coupling_size_MHz": 2.69, "highest_NQR_line_MHz": 0.799}, "O3": {"Vzz_1e21_V_per_m2": -4.2, "asymmetry": 0.15, "isotope": "17O", "quadrupole_coupling_size_MHz": 2.6, "highest_NQR_line_MHz": 0.777}, "O4": {"Vzz_1e21_V_per_m2": -4.22, "asymmetry": 0.0, "isotope": "17O", "quadrupole_coupling_size_MHz": 2.61, "highest_NQR_line_MHz": 0.784}, "O5": {"Vzz_1e21_V_per_m2": 7.52, "asymmetry": 0.01, "isotope": "17O", "quadrupole_coupling_size_MHz": 4.66, "highest_NQR_line_MHz": 1.4}, "O6": {"Vzz_1e21_V_per_m2": -2.91, "asymmetry": 0.56, "isotope": "17O", "quadrupole_coupling_size_MHz": 1.8, "highest_NQR_line_MHz": 0.513}, "O7": {"Vzz_1e21_V_per_m2": -6.89, "asymmetry": 0.78, "isotope": "17O", "quadrupole_coupling_size_MHz": 4.26, "highest_NQR_line_MHz": 1.17}, "O8": {"Vzz_1e21_V_per_m2": 7.78, "asymmetry": 0.1, "isotope": "17O", "quadrupole_coupling_size_MHz": 4.82, "highest_NQR_line_MHz": 1.44}, "O9": {"Vzz_1e21_V_per_m2": 6.53, "asymmetry": 0.15, "isotope": "17O", "quadrupole_coupling_size_MHz": 4.04, "highest_NQR_line_MHz": 1.21}, "O10": {"Vzz_1e21_V_per_m2": -6.88, "asymmetry": 0.64, "isotope": "17O", "quadrupole_coupling_size_MHz": 4.26, "highest_NQR_line_MHz": 1.2}, "O11": {"Vzz_1e21_V_per_m2": -2.85, "asymmetry": 0.23, "isotope": "17O", "quadrupole_coupling_size_MHz": 1.76, "highest_NQR_line_MHz": 0.523}, "O12": {"Vzz_1e21_V_per_m2": -4.93, "asymmetry": 0.42, "isotope": "17O", "quadrupole_coupling_size_MHz": 3.05, "highest_NQR_line_MHz": 0.886}, "O13": {"Vzz_1e21_V_per_m2": -6.61, "asymmetry": 0.69, "isotope": "17O", "quadrupole_coupling_size_MHz": 4.09, "highest_NQR_line_MHz": 1.14}, "O14": {"Vzz_1e21_V_per_m2": 7.83, "asymmetry": 0.89, "isotope": "17O", "quadrupole_coupling_size_MHz": 4.85, "highest_NQR_line_MHz": 1.31}, "O15": {"Vzz_1e21_V_per_m2": -6.13, "asymmetry": 0.98, "isotope": "17O", "quadrupole_coupling_size_MHz": 3.8, "highest_NQR_line_MHz": 1.01}}}, "ground_state": {"method": "r²SCAN", "program": "dft", "energy_above_hull_meV_per_atom": 12, "magnetic_order": "none"}, "notes_on_the_results": {"notes": ["By Löwdin's projections, Al2's p orbital along the axis of Vzz holds 0.36 electrons, and the two across it 0.38 each on average; Al3's p orbital along the axis of Vzz holds 0.36 electrons, and the two across it 0.39 each on average; Al4's p orbital along the axis of Vzz holds 0.39 electrons, and the two across it 0.36 each on average. These counts move charge from anions to cations, so they compare only between sites with like neighbours, and to about 0.03 electron. In our tests an imbalance of under 0.2 electron followed the gradient poorly.", "Where the asymmetry is near 1, Vzz's sign and axis say little."]}, "run_times": {"this_property": ["r²SCAN single point with electric field gradients (31 atoms, 120 k-points): 12 s on 16 vCPUs (AMD EPYC).", "r²SCAN single point (31 atoms, 120 k-points): 19 s on 16 vCPUs (AMD EPYC).", "Together these used 8.3 vCPU-minutes."]}}